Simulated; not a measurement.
{"formula": "Na2GeO3", "space_group": "Cmc2_1", "property": "refractive index and optical absorption", "method": {"name": "r²SCAN by independent particles, moved to HSE06's gap, without excitons, local fields, phonons or spin–orbit coupling", "program": "dft", "known_error": "In our tests on 54 crystals with direct gaps over 1.2 eV, it missed the refractive index measured below the gap by 3% on average, while Abbe numbers were about a quarter too high, and absorption near the edge was often only half the measured."}, "notes": ["The remaining notes are on the crystal's structure and ground state.", "The gap in r²SCAN is typically 20 to 30% too narrow, by our tests."], "structure": {"cell": {"a": 10.85, "b": 6.219, "c": 4.888}, "sites": [["Na", "8b", 0.1676, 0.161, 0], ["Ge", "4a", 0, 0.3358, 0.4626], ["O", "4a", 0, 0.3946, 0.0975], ["O", "8b", 0.1367, 0.2039, 0.5235]], "relaxed_in": "r²SCAN", "starting_structure": "a measured one from the Crystallography Open Database"}, "values": {"refractive_index_at_long_wavelengths": 1.6, "electronic_permittivity": 2.55, "refractive_index_at_589_nm": 1.62, "refractive_index_at_589_nm_by_polarisation": {"along a": 1.64, "along b": 1.62, "along c": 1.6}, "birefringence_at_long_wavelengths": 0.039, "birefringence_at_589_nm": 0.04, "abbe_number": 43, "onset_of_direct_absorption_at_1_per_μm_eV": 5.18, "onset_above_band_gap_eV": 0.26, "onset_of_direct_absorption_at_10_per_μm_eV": 5.91, "direct_absorption_at_589_nm_per_μm": 0, "efficiency_of_an_ideal_solar_cell_0.5_μm_thick_by_direct_absorption_percent": 0.0}, "measured": ["Measured: refractive index 1.59 (orthorhombic, at 589 nm, single value).", "Measured: refractive index 1.59 (orthorhombic, at 589 nm)."], "ground_state": {"method": "r²SCAN", "program": "dft", "energy_above_hull_meV_per_atom": 0, "magnetic_order": "none"}, "notes_on_the_results": {"notes": ["Every transition is moved up by 1.11 eV, which makes the least direct gap 5.16 eV, as in HSE06. The band gap in HSE06 is 4.92 eV, and without phonons nothing is absorbed between the two.", "The transition across r²SCAN's least direct gap, at Γ, is allowed: its Kane energy 2|p|²/m is 2.79 eV, as a mean over polarisations (1.9 along a, 0.00 along b and 6.5 along c). That is summed over the 2 transitions within about 0.03 eV of the lowest.", "Some polarisation reaches 1 per μm at 5.16 eV, and at 5.33 eV all of them do, a spread of 0.17 eV. By axis, it is first reached at 5.19 eV along a, 5.33 eV along b and 5.16 eV along c.", "Up to 12 eV, the mean ε₂, smoothed, has peaks of 1.9 at 8.2 eV, 2.1 at 9.4 eV, 2.5 at 10.9 eV and 2.4 at 11.6 eV.", "The onsets share the error of HSE06's gap. In our tests on crystals other than halides to which it gave 4 to 6 eV, HSE06 missed 14 measured band gaps by 0.4 eV on average, nearly always too narrow, and 28 edges of absorption by as much, either way."]}, "run_times": {"this_property": ["HSE06 single point with band energies (12 atoms, 36 k-points, bands at 5 k-points): 25 s on 16 vCPUs (AMD EPYC).", "r²SCAN single point with independent-particle optics, 2 runs (12 atoms, 96 k-points): 10 s (1 k-point for the optics, 22 empty bands) and 2.4 min (37 empty bands) on 4 vCPUs (AMD EPYC).", "Together these used 17 vCPU-minutes."]}}